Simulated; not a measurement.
{"formula": "Sr3Cu2Al7", "space_group": "R-3m", "property": "Bader charges", "method": {"name": "r²SCAN, with Bader's analysis of the density", "program": "our DFT code", "known_error": "In our tests on over 100 crystals, our DFT code's and VASP's mean charges of an element differed by 0.01 e in the median, and by about 0.3 e at most, in perchlorates, where our DFT code's match a calculation with all the electrons."}, "notes": ["Sites are numbered by element in the order of the structure's list, and are given only where an element's atoms differ by 0.05 e or more.", "A Bader charge is not an oxidation state: in a salt it's usually smaller, and in an alloy it also counts how the atoms share the space.", "Our own script averages the atoms' charges, and gives any maximum of the density on a bond between two like atoms of a non-metal or metalloid to those atoms.", "Electrons between the atoms, as in an electride, count as an atom's unless the density has a maximum there."], "values": {"mean_charges_e": {"Sr": 1.24, "Cu": -1.61, "Al": -0.07}, "charges_of_unlike_sites_e": {"Sr1": 1.32, "Sr2": 1.2, "Al1": -0.52, "Al2": 0.0}, "mean_basin_volumes_Å3": {"Sr": 19.1, "Cu": 22.6, "Al": 20.9}}, "structure": {"cell": {"a": 5.721, "c": 26.325}, "sites": [["Sr", "3a", 0, 0, 0], ["Sr", "6c", 0, 0, 0.1432], ["Cu", "6c", 0, 0, 0.3352], ["Al", "3b", 0, 0, 0.5], ["Al", "18h", 0.1652, 0.8348, 0.2586]], "relaxed_in": "r²SCAN", "starting_structure": "a calculated one from the Alexandria database"}, "ground_state": {"method": "r²SCAN", "program": "our DFT code", "energy_above_hull_meV_per_atom": 26, "magnetic_order": "none"}, "run_times": {"this_property": ["Our DFT code, r²SCAN single point with Bader charges (12 atoms, 392 k-points): 35 s on 4 vCPUs (AMD EPYC)."]}}